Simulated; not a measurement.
{"film": "amorphous InGaZnO₄ of low density (4.75 g/cm³)", "defect": "an oxygen vacancy", "method": "Plane-wave PAW DFT in VASP 6.6.1, with the potentials In_d, Ga_d_GW, Zn, O and H, at 450 eV, in a periodic amorphous cell of about 72 metal atoms, made self-consistent at the one k-point (¼, ¼, ¼). Each run begins with a rough one in PBEsol, which in a charged cell gives a BRMIX warning, as it starts from neutral atoms. Every run is a single point at a structure that r²SCAN relaxed in our DFT code, in a cell that a learned potential had quenched. A defect's structure is a minimum from a search about one site. It needn't be the lowest there, nor its charge the stable one. The cell has one defect for about 100 O, and a uniform background cancels any charge. Its O are matched to the perfect film's by the least movement, which also names any vacant site, and a distance from the defect is from the nearest of that site and its H. r²SCAN and LAK are meta-GGAs, and HSE06 is a screened hybrid. A hyperfine coupling, as ESR or ENDOR sees it, is between the cell's one unpaired electron and a nucleus, with the atoms at rest, scalar relativity and no spin–orbit coupling. It has an isotropic (Fermi contact) part and a dipolar one, and its principal values include both. The core's polarisation is included for O, and left out for the metals. The nuclear g-factors are 5.586 for ¹H, −0.758 for ¹⁷O, 1.231 for ¹¹⁵In, 1.344 for ⁶⁹Ga and 0.350 for ⁶⁷Zn, from PySCF's table. An atom's spin is that within its own sphere, so the atoms' spins add up to less than one, and H's small sphere holds only about 37% of a neutral H atom's. The spread is the share of the atoms over which the spin lies, by the participation ratio of their spins' sizes. The pattern's standard deviation is that in field of all the ESR lines together, resolved splittings included, from the couplings of all the cell's In, Ga and H, taken as those isotopes, over all directions, at a g of 2 and in a much greater field. It isn't one line's width, and where one nucleus gives most of it, ESR may see separate lines. In, Ga and Zn count as bonded to O within 2.65, 2.35 and 2.5 Å, and to H within 2.45, 2.2 and 2.25, and H to O within 1.3.", "film's_making": "The film is modelled by 8 cubic, periodic and stoichiometric cells of 168 atoms, with no surface and no hydrogen of their own. A learned potential cooled each from a melt, at 10 K/ps from 1,900 to 700 K, in a swollen box that it then released, which left it less dense, with wider voids. r²SCAN relaxed the cells to zero pressure, though a cube keeps a shear stress of about 1 GPa, and aged them: it put a vacancy (neutral, and +2) or a proton at each O, or a hydride beside each metal atom, relaxed, undid that and relaxed again, and kept any form that was over 0.04 eV lower with no O–O or metal–metal bond. A wider search can still find lower ones. A sputtered or ALD film isn't made so, and its structure may differ.", "known_errors": "Such a form is almost never the stable one, and many sites have none. Of about 2,100, 99% lay over the mean of the two neighbouring charges in HSE06, and a neutral H atom by 1.7 to 3.2 eV. In eight small radicals in r²SCAN, each element's largest principal values were on average within 3% of those of PySCF with all electrons. In another, whose spin lies in a p orbital of O, r²SCAN's isotropic part there was 50% too large, and HSE06's 4%. At a Zn with spin in its d shell, the core's term that is left out can exceed the isotropic coupling. In six defects' cells in r²SCAN, four k-points moved the largest isotropic coupling by at most 3%, though in three the gap closed, so a larger cell, which wasn't tried, might not hold the electron so. LAK's and HSE06's values are at r²SCAN's structure, and would differ at their own. No second code has repeated a film.", "lab_check": "Against the largest principal values at ten nuclei, of interstitial Zn in ZnSe, H in CaF₂, muonium in MgO and the radicals ZnH, GaO and InO, HSE06's median miss was 5%, with eight within 30%, which passes our bars of 15% and three quarters. r²SCAN's was 5%, and LAK's 6%. But the only Ga and In among them, in GaO and InO, were 46 and 68% too small in HSE06, 30 and 44% in r²SCAN, and 10 and 12% in LAK. We found no measured coupling of a vacancy, or in a film.", "series": "Hyperfine couplings: oxygen vacancies in amorphous InGaZnO₄ of low density (4.75 g/cm³)", "cell": {"name": "cell 6, site 84", "atoms_with_no_defect": "In24 Ga24 Zn24 O96", "side_Å": 13.84, "film's_density_g/cm³": 4.75}, "charge": "+1", "metals_about_the_vacant_site_in_the_perfect_film": "InGa2Zn", "atoms_within_4_Å_of_the_defect_or_described_below,_by_their_numbers_in_this_cell,_xyz_in_Å": "the vacant site: 0.00 0.00 0.00; O 158: 0.19 0.24 -1.76; Ga 35: -1.18 -1.13 0.99; Ga 28: 1.54 -0.78 -1.22; In 14: 1.46 1.42 1.16; Zn 61: -1.88 1.64 0.13; O 81: -0.53 1.95 1.63; O 115: 2.62 0.00 0.15; O 159: -2.56 0.17 1.25; O 166: 0.87 -2.54 -1.11; Ga 26: 0.19 2.03 -2.07; O 142: 1.41 2.52 -0.74; O 140: -1.89 -2.50 0.02; O 103: -0.63 -1.82 2.58; O 83: -1.51 2.59 -1.53; O 100: 1.76 0.10 2.89; Zn 58: -0.31 -3.71 -0.18; Ga 25: 0.42 -0.85 3.73; In 8: -1.86 1.25 3.21; O 97: 3.00 -1.49 -2.15; In 23: 0.02 -3.87 3.34; Zn 53: -4.47 0.06 0.90", "electrons": "one more than O²⁻, OH⁻, H⁻ and H₂ need", "spin's_spread": {"r²SCAN": 0.039, "LAK": 0.039, "HSE06": 0.033}, "atom_with_the_most_spin_in_its_sphere": {"r²SCAN": "Ga 35", "LAK": "Ga 35", "HSE06": "Ga 35"}, "nuclei,_which_are_any_H_and_the_atoms_with_the_most_spin_or_contact_density": [{"nucleus": "⁶⁹Ga of atom 35", "neighbours": "O at 1.82, 1.83 and 1.91 Å; nearest metal Zn at 2.96 Å", "from_the_defect_Å": 1.91, "in_the_perfect_film": "O at 1.82, 1.83, 1.84 and 1.91 Å; nearest metal Zn at 2.86 Å", "moved_from_there_Å": 0.09, "spin_in_s,_p_and_d": {"r²SCAN": "0.118 0.099 0.003", "LAK": "0.122 0.099 0.002", "HSE06": "0.124 0.103 0.007"}, "isotropic_coupling_MHz": {"r²SCAN": 2313, "LAK": 2432, "HSE06": 2414}, "principal_values_MHz": {"r²SCAN": [2250, 2251, 2438], "LAK": [2363, 2364, 2568], "HSE06": [2348, 2348, 2547]}}, {"nucleus": "¹⁷O of atom 103", "neighbours_(and_how_many_O_each_metal_has)": "Ga at 1.82 Å (3 O), Ga at 1.84 Å (4 O), In at 2.27 Å (5 O)", "from_the_defect_Å": 3.22, "in_the_perfect_film": "Ga at 1.82 Å (4 O), Ga at 1.84 Å (4 O), In at 2.26 Å (5 O)", "moved_from_there_Å": 0.1, "spin_in_s,_p_and_d": {"r²SCAN": "0.007 0.054 0.000", "LAK": "0.007 0.058 0.000", "HSE06": "0.008 0.054 0.000"}, "isotropic_coupling_MHz": {"r²SCAN": -63.6, "LAK": -64.4, "HSE06": -66.5}, "principal_values_MHz": {"r²SCAN": [-51.8, -52.8, -86.0], "LAK": [-52.9, -53.5, -86.7], "HSE06": [-54.1, -55.5, -89.9]}}, {"nucleus": "¹⁷O of atom 159", "neighbours_(and_how_many_O_each_metal_has)": "Ga at 1.91 Å (3 O), Zn at 1.95 Å (3 O), Zn at 1.97 Å (4 O), In at 2.35 Å (5 O)", "from_the_defect_Å": 2.85, "in_the_perfect_film": "Ga at 1.91 Å (4 O), Zn at 1.93 Å (3 O), Zn at 1.99 Å (5 O), In at 2.34 Å (5 O)", "moved_from_there_Å": 0.09, "spin_in_s,_p_and_d": {"r²SCAN": "0.010 0.035 0.000", "LAK": "0.010 0.039 0.000", "HSE06": "0.011 0.035 0.000"}, "isotropic_coupling_MHz": {"r²SCAN": -96, "LAK": -94, "HSE06": -105}, "principal_values_MHz": {"r²SCAN": [-89, -89, -111], "LAK": [-87, -87, -109], "HSE06": [-96, -97, -120]}}, {"nucleus": "⁶⁷Zn of atom 53", "neighbours": "O at 1.88, 1.91 and 1.95 Å; nearest metal Ga at 2.97 Å", "from_the_defect_Å": 4.56, "in_the_perfect_film": "O at 1.88, 1.92 and 1.93 Å; nearest metal Ga at 2.96 Å", "moved_from_there_Å": 0.09, "spin_in_s,_p_and_d": {"r²SCAN": "0.006 0.004 0.002", "LAK": "0.006 0.004 0.002", "HSE06": "0.006 0.004 0.001"}, "isotropic_coupling_MHz": {"r²SCAN": 30.2, "LAK": 27.0, "HSE06": 27.9}, "principal_values_MHz": {"r²SCAN": [29.2, 30.0, 31.3], "LAK": [26.1, 26.8, 28.2], "HSE06": [26.9, 27.5, 29.2]}}, {"nucleus": "¹¹⁵In of atom 14", "neighbours": "O at 2.10, 2.10, 2.11, 2.19 and 2.20 Å; nearest metal In at 3.15 Å", "from_the_defect_Å": 2.34, "in_the_perfect_film": "O at 2.10, 2.15, 2.15, 2.20, 2.21 and 2.25 Å; nearest metal Ga at 3.10 Å", "moved_from_there_Å": 0.11, "spin_in_s,_p_and_d": {"r²SCAN": "0.006 0.002 0.002", "LAK": "0.005 0.001 0.002", "HSE06": "0.007 0.002 0.002"}, "isotropic_coupling_MHz": {"r²SCAN": 192, "LAK": 142, "HSE06": 202}, "principal_values_MHz": {"r²SCAN": [187, 188, 200], "LAK": [138, 139, 151], "HSE06": [196, 197, 213]}}, {"nucleus": "¹¹⁵In of atom 23", "neighbours": "O at 2.06, 2.07, 2.18, 2.22 and 2.27 Å; nearest metal Ga at 3.07 Å", "from_the_defect_Å": 5.11, "in_the_perfect_film": "O at 2.06, 2.08, 2.17, 2.23 and 2.26 Å; nearest metal Ga at 3.06 Å", "moved_from_there_Å": 0.09, "spin_in_s,_p_and_d": {"r²SCAN": "0.005 0.001 0.001", "LAK": "0.005 0.001 0.001", "HSE06": "0.005 0.002 0.001"}, "isotropic_coupling_MHz": {"r²SCAN": 166, "LAK": 133, "HSE06": 145}, "principal_values_MHz": {"r²SCAN": [163, 164, 170], "LAK": [131, 131, 138], "HSE06": [142, 143, 150]}}, {"nucleus": "¹¹⁵In of atom 8", "neighbours": "O at 2.02, 2.07, 2.12, 2.19 and 2.35 Å; nearest metal Zn at 3.11 Å", "from_the_defect_Å": 3.92, "in_the_perfect_film": "O at 2.01, 2.07, 2.12, 2.17 and 2.34 Å; nearest metal Zn at 3.12 Å", "moved_from_there_Å": 0.05, "spin_in_s,_p_and_d": {"r²SCAN": "0.005 0.001 0.000", "LAK": "0.004 0.000 0.000", "HSE06": "0.005 0.001 0.000"}, "isotropic_coupling_MHz": {"r²SCAN": 159, "LAK": 124, "HSE06": 153}, "principal_values_MHz": {"r²SCAN": [158, 158, 162], "LAK": [122, 123, 126], "HSE06": [151, 151, 156]}}], "ESR_pattern's_standard_deviation_mT": {"whole": {"r²SCAN": 98.5, "LAK": 100.7, "HSE06": 101.6}, "without_the_nucleus_that_adds_most": {"r²SCAN": 34.0, "LAK": 26.4, "HSE06": 31.8}}, "run_times": ["r²SCAN single point with spin, and hyperfine couplings, in VASP (167 atoms): 2,251 s on 16 vCPUs (AMD EPYC).", "LAK single point with spin, and hyperfine couplings, in VASP (167 atoms): 2,252 s on 16 vCPUs (AMD EPYC).", "HSE06 single point with spin, and hyperfine couplings, in VASP (167 atoms): 3,120 s on 32 vCPUs (AMD EPYC)."]}